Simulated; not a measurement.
{"material": "Rh₂Si on InAs(001)", "family": "semiconductors under one contact", "design": {"semiconductor": "InAs", "face": "(001)", "contact": "Rh2Si"}, "name": "Rh₂Si on InAs(001)", "semiconductor": "InAs", "semiconductor_face": "(001)", "contact": "Rh2Si", "contact_structure": "Co₂Si type", "contact_space_group": "Pnma", "spin": "none, so any magnetic order is left out", "terminating_element": null, "segregated_element": null, "method": "Periodic cells of alternating semiconductor and contact, each with two interfaces and its own orientation of the contact, which takes the strain. The learned potential PET-MAD chose each cell's endings and arrangement. Our DFT code then relaxed all but the semiconductor's middle in r²SCAN (PAW, 480 eV). A barrier joins r²SCAN's Fermi level to the bulk's HSE06 band edges through the electrostatic potential in that middle, with spin–orbit coupling in the valence edge. It and the interface energy are means of the cell's two interfaces. The interface energy is against the bulk semiconductor and the strained contact, whose strain energy is the learned potential's, at the chemical potentials given, which are in the middle of any range that is left free, and against the pure element for any added atoms. That with no reservoir has each cell at the potentials that favour it least, of those that the two crystals allow. A relaxation has settled once its forces are under 0.12 eV/Å and the next step promises under 0.03 eV, or once they are under 0.35 eV/Å and two steps have gained under 0.03 eV.", "check_against_measurements": {"summary": "The calculated electron barriers were compared with 84 published values, for cleanly laid metals and a few silicides on 16 semiconductors, and their difference between two semiconductors under one contact was 0.42 eV off (root mean square), or 0.38 eV without two partly finished cases. Diamond, SiC, GaN and ZnO were then set aside, as their barriers had been 0.6 to 1.2 eV off in separate checks of changing the contact, and on the other eleven it was 0.30 eV off, against 0.58 eV for predicting none, with barriers that were 0.16 eV too low on average, and nearly 0.4 eV on ZnS, ZnTe and CdTe. The difference between two contacts on one III–V crystal was worse than predicting none, and so was that between two nitrides or other such compounds on Si or Ge. On Ge, counting a later comparison, six of the seven contacts that were calculated under 0.35 eV measure 0.49 to 0.60. The ordered alloys, InAs, GaSb, AlSb, AlP, BP, BAs, BeTe, CdSe, the polar faces of CdS, compound contacts on any of these but Si and Ge, hole barriers, interface energies and the effect of changing the face are unchecked.", "properties": {"electron barrier": {"bar": "missed, with an error in a change of 0.42 eV, against a bar of 0.40 and 1.50 for predicting no change, once two partly finished cases are counted", "least_change_taken_as_resolved": "0.45 eV"}}, "failed": {"a barrier's change between two contacts on one III–V crystal": "an error in a change of 0.22 eV, against a bar of 0.40 and 0.17 for predicting no change", "a barrier's change between two nitrides or other such compounds on Si or Ge": "an error in a change of 0.36 eV, against a bar of 0.40 and 0.26 for predicting no change"}}, "notes": ["with one cell, the barrier is that of the arrangement found, and another search could give a different one", "arsenic's chemical potential is against its layers as r²SCAN relaxed them, which lie much further apart than in grey arsenic", "every interface is clean and at 0 K; the search lets the outer 3 to 4 Å of each crystal mix, which for a reactive metal can take up most or all of the contact, as that may be only 11 Å thick", "the search is short and can miss the lowest arrangement, and the barriers have no image lowering or band bending", "the k-mesh is shifted to leave out the zone's centre, so states at a band's very edge aren't sampled; a negative barrier means that the Fermi level lies in the band, and its size is rough", "VASP supplied the band edges' small steps from the k-mesh to the true extrema, and the spin–orbit shift"], "caution": "Some of these results are doubtful; see the notes after them.", "electron_barrier_eV": -0.26, "hole_barrier_eV": 0.51, "hse06_band_gap_eV": 0.25, "interface_energy_J_per_m2": 1.11, "interface_energy_with_no_reservoir_J_per_m2": 1.3, "values_are": "means over the cells", "cells_without_a_result": 0, "barrier_standard_error_eV": 0.14, "barrier_standard_error_is": "from the 0.14 eV by which such a contact's cells usually scatter", "chemical_potentials_against_the_elements_eV": {"In": -0.39, "As": -0.39, "Rh": -0.56, "Si": -1.12}, "cells": [{"contact_face": "(001)", "contact_strains_percent": [6.2, -1.5], "area_angstrom2": 111.9, "formula": "As53In49Rh102Si50", "electron_barrier_eV": -0.26, "hole_barrier_eV": 0.51, "interface_energy_J_per_m2": 1.11, "k_mesh": [4, 2, 1], "largest_force_eV_per_angstrom": 0.033, "relaxation_settled": true, "thickest_mixed_layer_angstrom": 0.8, "contact_atoms": 152, "contact_atoms_over_3.6_angstrom_from_the_semiconductors": 105, "structure_from_the_learned_potential": {"lattice_angstrom": [[4.319, 8.638, 0.0], [-8.638, 8.638, 0.0], [4.066, -0.155, 43.193]], "species": ["Rh", "Rh", "Rh", "Rh", "Rh", "Si", "Si", "Si", "Si", "Si", "Rh", "Rh", "Rh", "Rh", "Rh", "Rh", "Si", "Si", "Rh", "Si", "Si", "Si", "Rh", "Rh", "Rh", "Rh", "Rh", "Rh", "Rh", "Rh", "As", "As", "As", "As", "In", "In", "As", "Rh", "In", "In", "In", "In", "In", "As", "As", "As", "As", "As", "As", "In", "In", "In", "In", "In", "In", "As", "As", "As", "As", "As", "As", "In", "In", "In", "In", "In", "In", "As", "As", "As", "As", "As", "As", "In", "In", "In", "In", "In", "In", "As", "As", "As", "As", "As", "As", "In", "In", "In", "In", "In", "In", "As", "As", "As", "As", "As", "As", "In", "In", "In", "In", "In", "In", "As", "As", "As", "As", "As", "As", "In", "In", "In", "In", "In", "In", "As", "As", "As", "As", "As", "As", "In", "In", "In", "In", "In", "Rh", "As", "As", "As", "In", "As", "As", "As", "Rh", "Rh", "Rh", "Rh", "Rh", "Rh", "Rh", "Rh", "Si", "Si", "Si", "Si", "Rh", "Si", "Rh", "Rh", "Rh", "Rh", "Rh", "Rh", "Si", "Si", "Si", "Si", "Si", "Rh", "Rh", "Rh", "Rh", "Rh", "Rh", "Rh", "Rh", "Rh", "Rh", "Si", "Si", "Si", "Si", "Si", "Rh", "Rh", "Rh", "Rh", "Rh", "Rh", "Rh", "Rh", "Rh", "Rh", "Si", "Si", "Si", "Si", "Si", "Rh", "Rh", "Rh", "Rh", "Rh", "Rh", "Rh", "Rh", "Rh", "Rh", "Si", "Si", "Si", "Si", "Si", "Rh", "Rh", "Rh", "Rh", "Rh", "Rh", "Rh", "Rh", "Rh", "Rh", "Si", "Si", "Si", "Si", "Si", "Rh", "Rh", "Rh", "Rh", "Rh", "Rh", "Rh", "Rh", "Rh", "Rh", "Si", "Si", "Si", "Si", "Si", "Rh", "Rh", "Rh", "Rh", "Rh", "Rh", "Rh", "Rh", "Rh", "Rh", "Si", "Si", "Si", "Si", "Si", "Rh", "Rh", "Rh", "Rh", "Rh"], "cartesian_positions_angstrom": [[-1.802, 1.928, -16.56], [-0.967, 8.718, -16.548], [1.657, 3.738, -16.468], [-3.57, 14.055, -16.468], [-4.463, 7.128, -16.464], [-6.844, 7.627, -16.111], [2.704, 5.935, -16.087], [-3.37, 9.27, -16.114], [-0.68, 4.051, -16.076], [0.152, 10.88, -16.064], [-0.86, 12.997, -15.864], [-4.438, 11.274, -15.755], [-1.714, 6.107, -15.71], [-7.871, 9.722, -15.708], [1.638, 7.99, -15.692], [-1.819, 10.667, -14.706], [-2.918, 12.73, -14.699], [-3.835, 5.884, -14.62], [-2.774, 3.8, -14.562], [-6.496, 11.25, -14.502], [2.982, 9.565, -14.491], [-0.438, 7.783, -14.461], [-4.532, 16.076, -14.445], [0.719, 5.669, -14.361], [-5.556, 9.03, -14.3], [-6.249, 6.284, -14.189], [-2.813, 8.093, -14.14], [-5.256, 13.331, -14.091], [0.728, 9.804, -13.72], [-0.162, 2.875, -13.676], [-1.207, 5.026, -13.132], [-7.695, 9.238, -13.027], [0.008, 11.946, -12.739], [-4.629, 7.307, -12.676], [-4.321, 10.719, -12.683], [1.909, 7.403, -12.655], [-3.813, 14.63, -12.619], [-2.328, 12.391, -12.474], [-1.557, 9.589, -12.173], [1.641, 4.11, -12.081], [-1.871, 2.107, -11.616], [-2.442, 6.343, -11.084], [-6.527, 6.713, -10.481], [2.317, 8.509, -10.187], [-6.43, 9.205, -9.974], [-2.222, 12.828, -9.968], [-2.233, 4.076, -9.814], [-2.054, 8.594, -9.823], [2.037, 5.046, -9.764], [-4.437, 12.945, -8.467], [-8.558, 8.634, -8.436], [0.219, 8.534, -8.469], [-4.381, 8.691, -8.358], [-0.007, 4.282, -8.347], [-0.094, 12.831, -8.338], [-0.018, 2.12, -6.867], [-0.001, 6.461, -6.85], [0.008, 10.673, -6.874], [-4.32, 6.449, -6.916], [-4.312, 10.843, -6.865], [-4.305, 15.108, -6.896], [-6.478, 6.478, -5.344], [-6.478, 10.797, -5.344], [2.16, 6.478, -5.344], [-2.16, 2.16, -5.344], [-2.16, 6.478, -5.344], [-2.16, 10.797, -5.344], [-6.478, 8.638, -3.818], [-6.478, 12.957, -3.818], [2.16, 8.638, -3.818], [-2.16, 4.319, -3.818], [-2.16, 8.638, -3.818], [-2.16, 12.957, -3.818], [0.0, 12.957, -2.29], [-4.319, 8.638, -2.29], [-4.319, 12.957, -2.29], [-4.319, 17.276, -2.29], [0.0, 4.319, -2.29], [0.0, 8.638, -2.29], [-4.319, 6.478, -0.764], [-4.319, 10.797, -0.764], [-4.319, 15.116, -0.764], [0.0, 2.16, -0.764], [0.0, 6.478, -0.764], [0.0, 10.797, -0.764], [-2.16, 2.16, 0.764], [-2.16, 6.478, 0.764], [-2.16, 10.797, 0.764], [-2.16, 15.116, 0.764], [-6.478, 10.797, 0.764], [2.16, 6.478, 0.764], [-2.16, 4.319, 2.29], [-2.16, 8.638, 2.29], [-2.16, 12.957, 2.29], [-6.478, 8.638, 2.29], [-6.478, 12.957, 2.29], [2.16, 8.638, 2.29], [-4.319, 17.276, 3.818], [0.0, 4.319, 3.818], [0.0, 8.638, 3.818], [0.0, 12.957, 3.818], [-4.319, 8.638, 3.818], [-4.319, 12.957, 3.818], [0.0, 2.16, 5.344], [0.0, 6.478, 5.344], [0.0, 10.797, 5.344], [-4.319, 6.478, 5.344], [-4.319, 10.797, 5.344], [-4.319, 15.116, 5.344], [-2.172, 15.188, 6.762], [-6.506, 10.902, 6.87], [2.142, 6.546, 6.918], [2.147, 10.712, 6.93], [-2.164, 6.331, 6.875], [-2.144, 10.744, 6.853], [-1.568, 8.532, 8.293], [-2.079, 13.033, 8.214], [-6.378, 8.687, 8.308], [2.721, 8.604, 8.466], [-2.035, 4.259, 8.488], [1.979, 4.356, 8.581], [-3.964, 8.669, 9.287], [-4.227, 13.107, 9.602], [-0.011, 12.859, 9.816], [0.995, 8.043, 10.297], [-7.77, 9.046, 10.501], [-1.666, 8.347, 10.834], [-1.749, 5.673, 10.92], [-1.305, 10.713, 10.987], [-4.505, 10.718, 11.035], [1.101, 4.354, 11.181], [-4.551, 15.12, 11.402], [1.973, 10.9, 11.527], [-4.935, 7.211, 11.51], [3.142, 8.57, 12.263], [-3.733, 5.071, 12.33], [-0.045, 6.704, 12.442], [-6.373, 10.296, 12.489], [-2.843, 11.802, 12.519], [-1.128, 4.07, 12.765], [-7.085, 7.432, 12.742], [-3.778, 9.164, 12.824], [-2.571, 7.153, 12.891], [-1.764, 13.908, 12.9], [-0.027, 1.972, 12.911], [0.861, 8.863, 13.035], [2.477, 5.855, 13.04], [-5.2, 12.382, 13.032], [-0.121, 10.996, 13.036], [-1.244, 8.654, 14.118], [2.305, 10.432, 14.199], [-4.696, 6.929, 14.181], [1.316, 3.541, 14.196], [-3.759, 13.887, 14.202], [-5.684, 9.002, 14.479], [-3.094, 3.865, 14.491], [-4.826, 15.966, 14.514], [0.329, 5.586, 14.542], [-2.255, 10.685, 14.535], [-8.03, 9.431, 14.84], [-2.033, 5.99, 14.858], [-4.634, 11.17, 14.904], [-1.178, 12.911, 14.922], [1.407, 7.778, 14.987], [-3.429, 8.773, 15.919], [-6.016, 13.97, 15.943], [0.038, 10.482, 15.931], [-6.863, 7.058, 15.951], [-0.845, 3.615, 15.969], [-4.453, 6.497, 16.454], [-7.04, 11.701, 16.454], [-0.997, 8.242, 16.423], [-3.578, 13.42, 16.46], [2.464, 9.964, 16.481], [-5.983, 9.594, 16.76], [0.048, 6.14, 16.794], [-2.531, 11.305, 16.776], [3.53, 7.869, 16.778], [-3.403, 4.399, 16.766], [-2.437, 6.8, 17.698], [-5.018, 11.972, 17.707], [1.024, 8.514, 17.729], [-1.567, 13.691, 17.716], [0.169, 1.615, 17.704], [-3.966, 9.853, 18.021], [2.086, 6.411, 18.032], [-0.507, 11.584, 18.026], [-7.409, 8.144, 18.033], [-1.387, 4.692, 18.045], [-4.996, 7.593, 18.516], [1.056, 4.142, 18.52], [-1.532, 9.318, 18.51], [-4.129, 14.505, 18.521], [-2.402, 2.419, 18.525], [-6.303, 10.226, 19.538], [-0.272, 6.779, 19.563], [-2.858, 11.967, 19.555], [3.196, 8.505, 19.548], [-3.712, 5.056, 19.55], [-2.68, 7.298, 19.984], [-5.268, 12.477, 19.987], [0.769, 9.024, 19.999], [-1.816, 14.206, 19.995], [-0.085, 2.108, 19.986], [-3.724, 9.391, 20.289], [2.317, 5.932, 20.298], [-0.277, 11.121, 20.297], [-7.183, 7.662, 20.298], [-1.133, 4.202, 20.3], [-4.709, 7.04, 21.314], [1.343, 3.567, 21.304], [-1.259, 8.77, 21.314], [-3.85, 13.945, 21.319], [2.199, 10.486, 21.305], [-5.757, 9.135, 21.612], [0.294, 5.663, 21.62], [-2.304, 10.862, 21.623], [-4.896, 16.039, 21.61], [-3.167, 3.945, 21.615], [-2.128, 6.196, 22.052], [-4.717, 11.369, 22.056], [1.321, 7.917, 22.057], [-1.27, 13.107, 22.059], [-8.182, 9.644, 22.059], [-3.447, 8.842, 23.094], [-6.049, 14.009, 23.087], [0.015, 10.556, 23.095], [-6.904, 7.116, 23.09], [-0.852, 3.632, 23.072], [-4.475, 6.582, 23.584], [-7.054, 11.736, 23.572], [-1.036, 8.278, 23.574], [-3.594, 13.503, 23.588], [2.426, 9.992, 23.568], [-6.011, 9.636, 23.897], [0.033, 6.169, 23.891], [-2.54, 11.379, 23.905], [3.483, 7.891, 23.89], [-3.423, 4.456, 23.886], [-2.464, 6.822, 24.835], [-5.01, 12.045, 24.826], [0.976, 8.532, 24.824], [-1.573, 13.778, 24.84], [0.119, 1.65, 24.836], [-3.989, 9.933, 25.151], [2.064, 6.439, 25.177], [-0.539, 11.653, 25.158], [-7.452, 8.188, 25.169], [-1.394, 4.714, 25.113], [-5.024, 7.673, 25.71], [1.075, 4.202, 25.635], [-1.604, 9.347, 25.664], [-4.112, 14.593, 25.705], [-2.478, 2.43, 25.639]]}, "structure_relaxed_in_r2scan": {"lattice_angstrom": [[4.319, 8.638, 0.0], [-8.638, 8.638, 0.0], [4.069, -0.138, 43.268]], "species": ["Rh", "Rh", "Rh", "Rh", "Rh", "Si", "Si", "Si", "Si", "Si", "Rh", "Rh", "Rh", "Rh", "Rh", "Rh", "Si", "Si", "Rh", "Si", "Si", "Si", "Rh", "Rh", "Rh", "Rh", "Rh", "Rh", "Rh", "Rh", "As", "As", "As", "As", "In", "In", "As", "Rh", "In", "In", "In", "In", "In", "As", "As", "As", "As", "As", "As", "In", "In", "In", "In", "In", "In", "As", "As", "As", "As", "As", "As", "In", "In", "In", "In", "In", "In", "As", "As", "As", "As", "As", "As", "In", "In", "In", "In", "In", "In", "As", "As", "As", "As", "As", "As", "In", "In", "In", "In", "In", "In", "As", "As", "As", "As", "As", "As", "In", "In", "In", "In", "In", "In", "As", "As", "As", "As", "As", "As", "In", "In", "In", "In", "In", "In", "As", "As", "As", "As", "As", "As", "In", "In", "In", "In", "In", "Rh", "As", "As", "As", "In", "As", "As", "As", "Rh", "Rh", "Rh", "Rh", "Rh", "Rh", "Rh", "Rh", "Si", "Si", "Si", "Si", "Rh", "Si", "Rh", "Rh", "Rh", "Rh", "Rh", "Rh", "Si", "Si", "Si", "Si", "Si", "Rh", "Rh", "Rh", "Rh", "Rh", "Rh", "Rh", "Rh", "Rh", "Rh", "Si", "Si", "Si", "Si", "Si", "Rh", "Rh", "Rh", "Rh", "Rh", "Rh", "Rh", "Rh", "Rh", "Rh", "Si", "Si", "Si", "Si", "Si", "Rh", "Rh", "Rh", "Rh", "Rh", "Rh", "Rh", "Rh", "Rh", "Rh", "Si", "Si", "Si", "Si", "Si", "Rh", "Rh", "Rh", "Rh", "Rh", "Rh", "Rh", "Rh", "Rh", "Rh", "Si", "Si", "Si", "Si", "Si", "Rh", "Rh", "Rh", "Rh", "Rh", "Rh", "Rh", "Rh", "Rh", "Rh", "Si", "Si", "Si", "Si", "Si", "Rh", "Rh", "Rh", "Rh", "Rh", "Rh", "Rh", "Rh", "Rh", "Rh", "Si", "Si", "Si", "Si", "Si", "Rh", "Rh", "Rh", "Rh", "Rh"], "cartesian_positions_angstrom": [[-1.801, 1.899, -16.608], [-0.967, 8.732, -16.581], [1.634, 3.715, -16.495], [-3.565, 14.035, -16.516], [-4.473, 7.116, -16.487], [-6.881, 7.629, -16.146], [2.692, 5.919, -16.084], [-3.378, 9.277, -16.113], [-0.714, 4.072, -16.106], [0.152, 10.894, -16.079], [-0.878, 13.024, -15.895], [-4.446, 11.311, -15.794], [-1.741, 6.139, -15.718], [-7.9, 9.728, -15.717], [1.598, 8.009, -15.71], [-1.834, 10.669, -14.739], [-2.922, 12.744, -14.72], [-3.848, 5.902, -14.611], [-2.793, 3.81, -14.609], [-6.502, 11.235, -14.532], [2.966, 9.552, -14.525], [-0.467, 7.814, -14.466], [-4.564, 16.03, -14.463], [0.709, 5.673, -14.411], [-5.551, 9.014, -14.352], [-6.243, 6.274, -14.238], [-2.85, 8.114, -14.084], [-5.252, 13.3, -14.033], [0.734, 9.818, -13.719], [-0.168, 2.869, -13.703], [-1.208, 5.022, -13.175], [-7.713, 9.236, -13.048], [0.067, 11.937, -12.666], [-4.681, 7.304, -12.641], [-4.256, 10.729, -12.842], [1.89, 7.423, -12.685], [-3.763, 14.634, -12.614], [-2.306, 12.398, -12.484], [-1.526, 9.608, -12.179], [1.628, 4.063, -12.079], [-1.814, 2.133, -11.587], [-2.421, 6.352, -11.167], [-6.55, 6.762, -10.479], [2.341, 8.517, -10.186], [-6.434, 9.248, -9.898], [-2.219, 12.865, -9.991], [-2.238, 4.122, -9.808], [-2.058, 8.577, -9.834], [2.036, 5.043, -9.77], [-4.429, 12.935, -8.491], [-8.569, 8.626, -8.406], [0.218, 8.54, -8.494], [-4.365, 8.693, -8.345], [-0.005, 4.29, -8.347], [-0.108, 12.824, -8.353], [-0.019, 2.128, -6.849], [-0.0, 6.473, -6.844], [0.008, 10.667, -6.869], [-4.321, 6.441, -6.911], [-4.308, 10.85, -6.849], [-4.306, 15.083, -6.886], [-6.478, 6.478, -5.344], [-6.478, 10.797, -5.344], [2.16, 6.478, -5.344], [-2.16, 2.16, -5.344], [-2.16, 6.478, -5.344], [-2.16, 10.797, -5.344], [-6.478, 8.638, -3.818], [-6.478, 12.957, -3.818], [2.16, 8.638, -3.818], [-2.16, 4.319, -3.818], [-2.16, 8.638, -3.818], [-2.16, 12.957, -3.818], [0.0, 12.957, -2.29], [-4.319, 8.638, -2.29], [-4.319, 12.957, -2.29], [-4.319, 17.276, -2.29], [0.0, 4.319, -2.29], [0.0, 8.638, -2.29], [-4.319, 6.478, -0.764], [-4.319, 10.797, -0.764], [-4.319, 15.116, -0.764], [0.0, 2.16, -0.764], [0.0, 6.478, -0.764], [0.0, 10.797, -0.764], [-2.16, 2.16, 0.764], [-2.16, 6.478, 0.764], [-2.16, 10.797, 0.764], [-2.16, 15.116, 0.764], [-6.478, 10.797, 0.764], [2.16, 6.478, 0.764], [-2.16, 4.319, 2.29], [-2.16, 8.638, 2.29], [-2.16, 12.957, 2.29], [-6.478, 8.638, 2.29], [-6.478, 12.957, 2.29], [2.16, 8.638, 2.29], [-4.319, 17.276, 3.818], [0.0, 4.319, 3.818], [0.0, 8.638, 3.818], [0.0, 12.957, 3.818], [-4.319, 8.638, 3.818], [-4.319, 12.957, 3.818], [0.0, 2.16, 5.344], [0.0, 6.478, 5.344], [0.0, 10.797, 5.344], [-4.319, 6.478, 5.344], [-4.319, 10.797, 5.344], [-4.319, 15.116, 5.344], [-2.178, 15.164, 6.763], [-6.498, 10.924, 6.89], [2.158, 6.543, 6.938], [2.151, 10.711, 6.911], [-2.159, 6.301, 6.881], [-2.149, 10.748, 6.85], [-1.581, 8.539, 8.257], [-2.069, 13.025, 8.211], [-6.426, 8.671, 8.28], [2.711, 8.633, 8.47], [-1.954, 4.234, 8.478], [2.069, 4.365, 8.6], [-4.012, 8.589, 9.232], [-4.145, 13.062, 9.731], [0.039, 12.796, 9.758], [0.939, 8.137, 10.288], [-7.799, 9.034, 10.508], [-1.732, 8.36, 10.762], [-1.741, 5.751, 10.89], [-1.242, 10.706, 10.98], [-4.512, 10.611, 11.002], [1.1, 4.363, 11.182], [-4.581, 15.16, 11.4], [1.93, 10.98, 11.579], [-4.932, 7.156, 11.511], [3.128, 8.601, 12.316], [-3.7, 5.047, 12.269], [-0.051, 6.75, 12.406], [-6.39, 10.276, 12.474], [-2.887, 11.775, 12.45], [-1.094, 4.122, 12.805], [-7.092, 7.374, 12.79], [-3.814, 9.167, 12.907], [-2.565, 7.154, 12.906], [-1.738, 13.838, 12.882], [-0.034, 1.991, 12.932], [0.845, 8.902, 13.053], [2.484, 5.816, 13.059], [-5.221, 12.334, 13.024], [-0.179, 11.05, 13.096], [-1.216, 8.63, 14.145], [2.288, 10.438, 14.21], [-4.682, 6.853, 14.163], [1.328, 3.513, 14.216], [-3.748, 13.808, 14.202], [-5.696, 8.949, 14.493], [-3.096, 3.901, 14.501], [-4.782, 15.932, 14.504], [0.322, 5.59, 14.518], [-2.286, 10.665, 14.519], [-8.045, 9.443, 14.873], [-2.043, 6.029, 14.918], [-4.666, 11.156, 14.93], [-1.2, 12.927, 14.986], [1.439, 7.761, 14.972], [-3.434, 8.746, 15.902], [-6.001, 13.951, 15.925], [0.021, 10.482, 15.919], [-6.866, 7.04, 15.914], [-0.85, 3.619, 15.953], [-4.457, 6.498, 16.466], [-7.045, 11.708, 16.478], [-1.004, 8.251, 16.444], [-3.587, 13.424, 16.482], [2.464, 9.968, 16.492], [-5.979, 9.558, 16.785], [0.072, 6.12, 16.793], [-2.532, 11.271, 16.783], [3.546, 7.836, 16.781], [-3.398, 4.374, 16.794], [-2.445, 6.818, 17.72], [-5.032, 11.987, 17.728], [1.018, 8.538, 17.727], [-1.584, 13.714, 17.734], [0.158, 1.635, 17.718], [-3.967, 9.836, 18.038], [2.088, 6.409, 18.046], [-0.517, 11.576, 18.045], [-7.414, 8.127, 18.048], [-1.383, 4.69, 18.056], [-4.994, 7.58, 18.578], [1.052, 4.143, 18.577], [-1.529, 9.318, 18.566], [-4.14, 14.499, 18.584], [-2.393, 2.409, 18.582], [-6.309, 10.227, 19.529], [-0.272, 6.777, 19.548], [-2.86, 11.963, 19.544], [3.19, 8.494, 19.528], [-3.719, 5.052, 19.538], [-2.679, 7.297, 20.015], [-5.269, 12.476, 20.021], [0.772, 9.022, 20.02], [-1.82, 14.202, 20.028], [-0.087, 2.106, 20.014], [-3.743, 9.42, 20.334], [2.296, 5.963, 20.345], [-0.292, 11.15, 20.337], [-7.2, 7.692, 20.343], [-1.154, 4.234, 20.341], [-4.699, 7.017, 21.329], [1.353, 3.55, 21.323], [-1.246, 8.749, 21.328], [-3.841, 13.927, 21.336], [2.215, 10.46, 21.317], [-5.763, 9.144, 21.644], [0.284, 5.677, 21.657], [-2.311, 10.872, 21.654], [-4.906, 16.052, 21.64], [-3.171, 3.951, 21.642], [-2.123, 6.205, 22.121], [-4.724, 11.38, 22.13], [1.32, 7.929, 22.132], [-1.273, 13.109, 22.124], [-8.182, 9.653, 22.13], [-3.449, 8.854, 23.089], [-6.055, 14.018, 23.092], [0.018, 10.562, 23.089], [-6.907, 7.116, 23.107], [-0.862, 3.646, 23.071], [-4.494, 6.593, 23.628], [-7.054, 11.754, 23.619], [-1.041, 8.289, 23.621], [-3.593, 13.506, 23.63], [2.418, 10.006, 23.608], [-5.997, 9.624, 23.941], [0.046, 6.148, 23.954], [-2.529, 11.354, 23.953], [3.484, 7.882, 23.937], [-3.422, 4.441, 23.924], [-2.489, 6.862, 24.867], [-5.022, 12.077, 24.876], [0.96, 8.572, 24.885], [-1.595, 13.802, 24.901], [0.108, 1.698, 24.878], [-3.986, 9.931, 25.2], [2.061, 6.446, 25.232], [-0.534, 11.646, 25.188], [-7.463, 8.208, 25.218], [-1.405, 4.714, 25.147], [-5.043, 7.684, 25.796], [1.083, 4.206, 25.732], [-1.614, 9.356, 25.762], [-4.123, 14.624, 25.776], [-2.482, 2.455, 25.702]]}}], "notes_on_the_results": {"notes": ["at electron barriers under 0.11 eV the Fermi level is inside r²SCAN's own conduction band, whose electrons may hold the barrier up", "the search could add or remove atoms at the chemical potentials given, as if from a reservoir, and the interface energy includes what that gained; had the two crystals been their only source, with pure elements left over, the same cells would give 1.30 J/m², or less if those elements reacted in turn"]}, "run_times": ["structure search with the learned potential PET-MAD, 2 runs (243 to 254 atoms): 1,729 to 2,048 s each on 16 vCPUs (AMD EPYC).", "r²SCAN relaxation in our DFT code (254 atoms): 669 s on 60 vCPUs (Intel Xeon).", "r²SCAN single point in our DFT code (254 atoms): 1,910 s on 60 vCPUs (Intel Xeon)."]}